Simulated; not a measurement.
{"material": "amorphous SiO₂/largely crystalline HfO₂ with an oxide layer of 50% Ga and 50% Sc, at 3.6×10¹⁴ cations/cm²", "family": "thinner and thicker dipole layers between amorphous silica and largely crystalline hafnia", "design": {"dopant": "Sc", "codopant": "Ga", "share": 50, "cations": 4}, "added_cations_1e14_per_cm2": {"Ga": 1.81, "Sc": 1.81}, "method": "Learned potentials made this structure. NEP89 quenched the two films, and PET-MAD relaxed them, and then, with every mass set to 25 u, melted the middle of the stack at 5000 K, held it at 3200 K for 4.5 ps, cooled it to 1400 K in 9 ps and then to 100 K, and relaxed it. r²SCAN at 500 eV (PAW, Γ point, dipole correction) then relaxed it for up to 12 steps, towards 0.12 eV/Å. Atoms tagged 0 stayed where the potentials put them, and those tagged 2 moved as one body. The undoped stacks' and crystalline oxides' values were calculated beforehand in the DFT code, with the same PAW files. A threshold shift is the vacuum step of a blank, which is the same stack with a layer of HfO₂, less this stack's. The blank's layer has as many cations as this one. What HSE06 adds to the blank is taken from a blank with eight. No cell was tested for whether bonds still join the silica to the hafnia.", "check_against_measurements": "At this dose the method failed its check. With La, Al and Y, mean shifts from the blank were 0.165 V off, where predicting no shift gives 0.166, though the three came out in the measured order. From the stack with no layer, which wasn't the check's zero, they were 0.05 V off. The measured values were interpolated or scaled from other doses, and the other elements and quantities are unchecked at this one. No measured shift was compared for Ga. Measured with Sc alone, in other stacks: −0.05 V for a whole film of its oxide, with fixed charge taken out (Adachi et al., ECS Transactions 11(4), 157, 2007).", "limits": "There is no silicon channel, gate metal or fixed charge, and the layer was put at the interface by hand. The potentials have no explicit long-range electrostatics. PET-MAD's energies favour large dipoles more than r²SCAN's do, so it probably exaggerates differences between layers. The slab's free faces can set its gap. The melt's height is fixed by an assumed volume for each oxide, which the added thickness mostly repeats.", "note": "This is one small glass. Its step scatters from glass to glass by 0.6 to 1.2 V, depending on the layer, so only the mean of many is a prediction. A state's shares are as the DFT code divides it among the atoms, and another division would give other shares.", "zero_of_the_shifts": "The blank only adds HfO₂ to HfO₂, which should shift nothing, yet its vacuum step lies 0.21 ± 0.05 V from that of the stack with no layer, for an unknown cause. So the zero of these shifts is unsure by about that much, and those from the blank were mostly more negative than the measured ones. This layer's mean shift is negative from the blank and positive from the stack with no layer, so the calculation doesn't show which way it moves a threshold.", "threshold_shift_of_all_cells_V": {"mean": -0.055, "standard_error": 0.077, "cells": 127, "mean_from_the_stack_with_no_layer": 0.153}, "r2SCAN": {"vacuum_step_hafnia_less_silica_eV": -1.828, "slab_gap_eV": 4.155, "highest_filled_state_shares": {"Si": 0.01, "O": 0.94, "Hf": 0.04, "Ga": 0.0, "Sc": 0.0}, "lowest_empty_state_shares": {"Si": 0.0, "O": 0.41, "Hf": 0.59, "Ga": 0.0, "Sc": 0.0}, "threshold_shift_V": 0.494, "largest_force_left_eV_per_angstrom": 0.1, "dopants": {"Ga": {"effective_coordination_number": 3.81, "oxygen_bond_angstrom": 1.839, "share_of_its_oxygens_on_Si": 0.75, "share_of_its_oxygens_on_Hf": 0.38}, "Sc": {"effective_coordination_number": 5.14, "oxygen_bond_angstrom": 2.101, "share_of_its_oxygens_on_Si": 0.6, "share_of_its_oxygens_on_Hf": 0.6}}, "Si_O_Si_bridges": 39, "oxygens_on_one_Si": 18, "O_O_bonds": 0}, "structure_from_the_learned_potentials": {"cell_angstrom": [10.5, 10.5, 28.0], "elements": "Si O O Si Si O O O O Si O O O Si O Si O Si O O O O Si O Si Si Si Si O O Si O O O Si Si Si Si O O O O Si O O O Si O O O O O O O O Si O O O O O O O O O Si O Si O Si O Si O O O Hf O O Hf O Hf Hf Hf O O Hf Hf O Hf O O O Hf O Hf O O O O O Hf Hf O O Hf O Hf O O O O O O Hf Hf O O Hf O O O O O Hf O Hf O O O Hf O Hf O O O Hf Hf O O Hf O O O O O O O Ga O Sc Ga O O Sc", "tags": "0111101011101010110111000111001100110100100001010011111111011110001000012122112121212112222112111121222122111121111221221211222222122112121121211111111111", "positions_angstrom": [[6.169, 8.598, 8.618], [2.752, 5.178, 15.147], [9.931, 3.116, 9.942], [8.374, 9.548, 10.19], [8.827, 0.161, 14.321], [3.147, 6.063, 6.859], [4.126, 5.895, 10.46], [7.966, 6.501, 6.116], [5.088, 8.204, 9.717], [6.484, 6.402, 14.509], [7.282, 0.434, 14.042], [3.481, 0.656, 8.279], [6.019, 5.462, 13.234], [1.668, 5.991, 7.55], [4.896, 7.867, 12.085], [1.436, 3.488, 6.25], [7.162, 7.893, 17.467], [2.475, 6.776, 15.189], [7.749, 8.847, 8.81], [2.338, 1.357, 14.247], [5.096, 1.28, 10.283], [1.476, 4.843, 10.806], [9.06, 3.06, 6.596], [9.16, 4.525, 7.24], [2.323, 1.757, 8.467], [10.408, 4.32, 10.98], [5.887, 3.801, 12.942], [2.456, 6.102, 10.466], [2.502, 4.258, 5.237], [5.231, 5.897, 5.459], [8.655, 6.798, 10.01], [10.265, 3.818, 12.487], [0.892, 1.212, 8.988], [1.892, 6.64, 9.029], [5.352, 6.978, 10.711], [3.219, 0.597, 13.122], [6.396, 6.218, 6.603], [3.303, 8.048, 12.604], [6.425, 4.864, 7.54], [9.197, 1.808, 7.629], [4.072, 2.472, 16.578], [5.918, 7.503, 7.459], [6.14, 3.351, 6.963], [2.119, 2.193, 6.914], [5.834, 2.175, 8.033], [3.061, 2.794, 9.569], [3.899, 4.96, 5.887], [2.311, 7.239, 11.624], [10.445, 3.09, 5.656], [4.702, 3.563, 6.214], [7.971, 5.994, 15.026], [3.466, 7.473, 14.094], [9.388, 5.562, 10.73], [3.014, 1.535, 11.827], [5.326, 3.249, 14.388], [4.005, 2.354, 10.865], [4.796, 3.492, 11.739], [9.108, 0.465, 9.872], [7.493, 2.953, 6.081], [7.301, 3.184, 12.533], [6.962, 6.613, 10.442], [9.214, 8.204, 10.652], [0.984, 7.084, 14.742], [9.209, 6.753, 8.447], [0.376, 6.528, 6.629], [5.028, 0.92, 8.698], [9.422, 9.219, 13.91], [9.854, 1.72, 9.112], [5.696, 10.062, 8.198], [9.309, 6.097, 6.999], [1.32, 4.409, 7.61], [8.587, 4.816, 15.991], [7.305, 9.985, 20.945], [1.38, 9.89, 15.739], [2.051, 2.25, 22.711], [5.555, 3.621, 21.235], [4.207, 10.107, 16.123], [6.718, 10.082, 16.499], [3.807, 6.205, 22.338], [9.785, 8.188, 16.792], [2.054, 3.62, 21.238], [5.482, 8.529, 16.41], [9.054, 8.871, 21.238], [9.319, 0.318, 15.889], [5.557, 5.059, 22.762], [8.489, 9.72, 17.46], [0.305, 1.438, 18.724], [7.303, 7.459, 20.754], [0.307, 6.206, 22.338], [0.302, 7.458, 20.754], [9.054, 7.501, 22.711], [5.503, 6.206, 19.064], [3.612, 6.77, 18.645], [5.556, 10.31, 22.761], [0.711, 1.257, 15.337], [3.753, 4.775, 17.767], [7.636, 4.724, 17.405], [9.339, 3.397, 19.098], [2.052, 7.5, 22.713], [2.982, 7.473, 16.612], [2.054, 8.87, 21.239], [7.306, 6.206, 22.337], [3.799, 7.458, 20.755], [8.952, 8.708, 19.21], [0.305, 0.957, 22.336], [0.304, 9.984, 20.948], [2.68, 9.739, 17.445], [5.586, 3.186, 19.138], [2.144, 8.525, 19.095], [1.798, 3.42, 19.123], [0.301, 2.208, 20.752], [8.63, 3.459, 15.145], [0.43, 10.057, 18.136], [0.216, 7.829, 18.611], [7.401, 6.473, 18.755], [9.054, 10.309, 22.761], [3.798, 2.208, 20.752], [7.439, 2.718, 18.403], [0.306, 4.735, 20.948], [2.055, 10.308, 22.762], [1.547, 6.17, 18.55], [5.552, 2.251, 22.707], [5.463, 6.15, 15.785], [4.352, 4.375, 15.872], [2.057, 5.058, 22.763], [3.805, 0.957, 22.336], [9.052, 2.251, 22.707], [3.805, 4.734, 20.948], [5.552, 7.501, 22.71], [9.055, 3.622, 21.236], [6.734, 2.159, 16.759], [7.305, 0.958, 22.334], [3.804, 9.984, 20.948], [0.57, 2.373, 16.977], [2.781, 9.573, 12.684], [5.554, 8.872, 21.237], [3.669, 2.791, 18.502], [7.3, 2.21, 20.751], [2.596, 0.977, 18.405], [0.25, 4.682, 18.271], [9.056, 5.06, 22.761], [9.46, 6.132, 18.906], [7.306, 4.737, 20.946], [4.512, 8.6, 18.213], [6.362, 8.035, 14.376], [10.102, 5.095, 16.479], [7.227, 9.774, 11.292], [0.075, 8.547, 15.168], [4.789, 0.423, 13.531], [6.243, 9.603, 12.918], [8.894, 3.099, 13.383], [9.785, 1.394, 13.748], [8.719, 0.996, 18.511], [5.565, 1.199, 15.517]]}, "structure_after_r2SCAN": {"cell_angstrom": [10.5, 10.5, 28.0], "elements": "Si O O Si Si O O O O Si O O O Si O Si O Si O O O O Si O Si Si Si Si O O Si O O O Si Si Si Si O O O O Si O O O Si O O O O O O O O Si O O O O O O O O O Si O Si O Si O Si O O O Hf O O Hf O Hf Hf Hf O O Hf Hf O Hf O O O Hf O Hf O O O O O Hf Hf O O Hf O Hf O O O O O O Hf Hf O O Hf O O O O O Hf O Hf O O O Hf O Hf O O O Hf Hf O O Hf O O O O O O O Ga O Sc Ga O O Sc", "tags": "0111101011101010110111000111001100110100100001010011111111011110001000012122112121212112222112111121222122111121111221221211222222122112121121211111111111", "positions_angstrom": [[6.169, 8.598, 8.618], [2.772, 4.77, 15.01], [9.874, 3.121, 9.895], [8.392, 9.518, 10.185], [8.797, -0.23, 14.286], [3.147, 6.063, 6.859], [4.124, 5.795, 10.336], [7.966, 6.501, 6.116], [5.122, 8.177, 9.75], [6.5, 6.022, 14.512], [7.244, 0.044, 14.079], [3.481, 0.656, 8.279], [6.09, 5.141, 13.203], [1.668, 5.991, 7.55], [4.89, 7.627, 12.09], [1.436, 3.488, 6.25], [7.137, 7.416, 17.456], [2.384, 6.347, 15.085], [7.749, 8.847, 8.81], [2.327, 1.031, 14.249], [5.099, 1.216, 10.285], [1.446, 4.735, 10.749], [9.06, 3.06, 6.596], [9.16, 4.525, 7.24], [2.323, 1.757, 8.467], [10.378, 4.253, 10.98], [5.91, 3.5, 12.919], [2.447, 5.979, 10.418], [2.502, 4.258, 5.237], [5.231, 5.897, 5.459], [8.662, 6.749, 10.012], [10.218, 3.625, 12.444], [0.892, 1.212, 8.988], [1.892, 6.64, 9.029], [5.346, 6.863, 10.642], [3.221, 0.329, 13.097], [6.396, 6.218, 6.603], [3.3, 7.791, 12.639], [6.425, 4.864, 7.54], [9.197, 1.808, 7.629], [4.086, 2.007, 16.496], [5.918, 7.503, 7.459], [6.14, 3.351, 6.963], [2.119, 2.193, 6.914], [5.834, 2.175, 8.033], [3.039, 2.738, 9.624], [3.899, 4.96, 5.887], [2.308, 7.02, 11.648], [10.445, 3.09, 5.656], [4.702, 3.563, 6.214], [7.969, 5.612, 15.07], [3.438, 7.169, 14.118], [9.39, 5.527, 10.763], [3.016, 1.3, 11.823], [5.362, 2.918, 14.356], [3.963, 2.215, 10.894], [4.732, 3.338, 11.784], [9.119, 0.443, 9.876], [7.493, 2.953, 6.081], [7.283, 2.832, 12.444], [6.963, 6.531, 10.406], [9.213, 8.162, 10.644], [0.918, 6.638, 14.537], [9.209, 6.753, 8.447], [0.376, 6.528, 6.629], [5.028, 0.92, 8.698], [9.362, 8.823, 13.845], [9.854, 1.72, 9.112], [5.696, 10.062, 8.198], [9.309, 6.097, 6.999], [1.32, 4.409, 7.61], [8.571, 4.362, 15.945], [7.256, 9.353, 20.904], [1.335, 9.436, 15.636], [2.002, 1.617, 22.67], [5.506, 2.989, 21.194], [4.18, 9.624, 16.075], [6.717, 9.639, 16.522], [3.758, 5.572, 22.297], [9.79, 7.664, 16.709], [2.006, 2.987, 21.197], [5.508, 8.098, 16.364], [9.005, 8.239, 21.197], [9.307, -0.138, 15.848], [5.508, 4.427, 22.721], [8.513, 9.2, 17.421], [0.294, 0.89, 18.678], [7.254, 6.827, 20.713], [0.258, 5.574, 22.297], [0.253, 6.826, 20.713], [9.006, 6.868, 22.67], [5.458, 5.67, 18.983], [3.546, 6.221, 18.591], [5.507, 9.677, 22.72], [0.681, 0.824, 15.289], [3.675, 4.247, 17.709], [7.616, 4.218, 17.348], [9.307, 2.833, 19.063], [2.003, 6.867, 22.672], [2.694, 6.973, 16.586], [2.005, 8.238, 21.198], [7.257, 5.574, 22.296], [3.75, 6.826, 20.714], [8.93, 8.122, 19.16], [0.256, 0.324, 22.295], [0.256, 9.352, 20.907], [2.62, 9.175, 17.341], [5.538, 2.583, 19.082], [2.092, 7.972, 19.059], [1.75, 2.814, 19.087], [0.252, 1.576, 20.711], [8.569, 3.052, 15.037], [0.379, 9.515, 18.075], [0.185, 7.238, 18.543], [7.362, 5.947, 18.687], [9.006, 9.677, 22.72], [3.749, 1.576, 20.711], [7.417, 2.178, 18.355], [0.257, 4.103, 20.907], [2.006, 9.676, 22.721], [1.509, 5.572, 18.581], [5.503, 1.619, 22.666], [5.428, 5.737, 15.751], [4.327, 3.951, 15.813], [2.009, 4.426, 22.722], [3.756, 0.325, 22.295], [9.003, 1.619, 22.666], [3.756, 4.102, 20.907], [5.503, 6.868, 22.668], [9.006, 2.99, 21.195], [6.77, 1.693, 16.688], [7.256, 0.325, 22.293], [3.755, 9.352, 20.907], [0.511, 1.897, 16.949], [2.769, 9.31, 12.692], [5.505, 8.24, 21.196], [3.633, 2.251, 18.41], [7.251, 1.578, 20.71], [2.562, 0.438, 18.28], [0.217, 4.098, 18.228], [9.007, 4.427, 22.72], [9.417, 5.565, 18.839], [7.257, 4.104, 20.905], [4.422, 8.023, 18.092], [6.367, 7.651, 14.376], [10.096, 4.59, 16.44], [7.243, 9.7, 11.302], [0.025, 8.086, 15.064], [4.788, 0.126, 13.498], [6.241, 9.293, 12.873], [8.893, 2.745, 13.278], [9.752, 1.008, 13.699], [8.699, 0.459, 18.47], [5.556, 0.746, 15.491]]}, "run_times": ["melt and quench of 2 cells with the learned potential PET-MAD, 64 runs (154 atoms): 1,962 to 5,348 s each on 4 vCPUs (AMD EPYC, Intel Xeon).", "r²SCAN relaxation, 128 runs (154 atoms): 89 to 797 s each on 16 vCPUs (AMD EPYC, Intel Xeon).", "HSE06 single point, 4 runs (154 atoms): 390 to 873 s each on 16 vCPUs (AMD EPYC, Intel Xeon)."]}